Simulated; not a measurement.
{"material": "amorphous SiO₂/largely crystalline HfO₂ with an oxide layer of 75% Lu and 25% Zr", "family": "dipole layers between amorphous silica and largely crystalline hafnia", "design": {"dopant": "Lu", "codopant": "Zr", "share": 25}, "added_cations_1e14_per_cm2": {"Lu": 5.44, "Zr": 1.81}, "method": "Learned potentials made this structure. NEP89 quenched the two films, and PET-MAD relaxed them, and then, with every mass set to 25 u, melted the middle of the stack at 5000 K, held it at 3200 K for 4.5 ps, cooled it to 1400 K in 9 ps and then to 100 K, and relaxed it. r²SCAN at 500 eV (PAW, Γ point, dipole correction) then relaxed it for up to 12 steps, towards 0.12 eV/Å. Atoms tagged 0 stayed where the potentials put them, and those tagged 2 moved as one body. The undoped stacks' and crystalline oxides' values were calculated beforehand in the DFT code, with the same PAW files. A threshold shift is the vacuum step of a blank, which is the same stack with a layer of HfO₂, less this stack's.", "check_against_measurements": "This method missed its check: for six elements, differences between mean shifts were 0.32 V off, where 0.25 was allowed and predicting no change gives 0.44. That supports a large change's direction, and not its size. The other quantities are unchecked. No measured shift was compared for Lu. No measured shift was compared for Zr.", "limits": "There is no silicon channel, gate metal or fixed charge, and the layer was put at the interface by hand. The potentials have no explicit long-range electrostatics. PET-MAD's energies favour large dipoles more than r²SCAN's do, so it probably exaggerates differences between layers. The slab's free faces can set its gap. The melt's height is fixed by an assumed volume for each oxide, which the added thickness mostly repeats.", "note": "This is one small glass. Its step scatters from glass to glass by 0.6 to 1.2 V, depending on the layer, so only the mean of many is a prediction. A state's shares are as the DFT code divides it among the atoms, and another division would give other shares.", "zero_of_the_shifts": "The blank only adds HfO₂ to HfO₂, which should shift nothing, yet its vacuum step lies 0.26 ± 0.05 V from that of the stack with no layer, for an unknown cause. So the zero of these shifts is unsure by about that much, and those from the blank were mostly more negative than the measured ones. This layer's mean shift is negative from the blank and positive from the stack with no layer, so the calculation doesn't show which way it moves a threshold.", "threshold_shift_of_all_cells_V": {"mean": -0.255, "standard_error": 0.071, "cells": 127, "mean_from_the_stack_with_no_layer": 0.009}, "r2SCAN": {"vacuum_step_hafnia_less_silica_eV": -0.926, "slab_gap_eV": 4.254, "highest_filled_state_shares": {"Si": 0.01, "O": 0.87, "Hf": 0.02, "Lu": 0.1, "Zr": 0.0}, "lowest_empty_state_shares": {"Si": 0.0, "O": 0.36, "Hf": 0.2, "Lu": 0.02, "Zr": 0.42}, "threshold_shift_V": -0.69, "largest_force_left_eV_per_angstrom": 0.082, "dopants": {"Lu": {"effective_coordination_number": 5.0, "oxygen_bond_angstrom": 2.186, "share_of_its_oxygens_on_Si": 0.4, "share_of_its_oxygens_on_Hf": 0.6}, "Zr": {"effective_coordination_number": 6.31, "oxygen_bond_angstrom": 2.131, "share_of_its_oxygens_on_Si": 0.0, "share_of_its_oxygens_on_Hf": 0.92}}, "Si_O_Si_bridges": 42, "oxygens_on_one_Si": 12, "O_O_bonds": 0}, "structure_from_the_learned_potentials": {"cell_angstrom": [10.5, 10.5, 29.0], "elements": "Si O Si O O O O O O Si O O O O Si Si O Si O Si O O O O Si O Si Si O O Si O O Si Si Si O O O Si O Si O O O Si Si Si Si O O O O O O O O O O O Si Si O O Si O O Si O O O O Hf O O O O O O O O O O O Hf Hf Hf O Hf O O O O O Hf Hf O O Hf O Hf O O O Hf O O O O Hf Hf O O Hf O O O O Hf Hf O O Hf Hf O O Hf O O Hf O O O Hf Hf O O O Hf O Hf O Hf O Lu O Zr O O O Zr O Lu O O O O Lu O Lu O O Lu O Lu", "tags": "111010101100101011100001100001100000100110101101111001101110001000011100111121222112111212221112212122221211222122212111211211122111122112212222111111111111111111111", "positions_angstrom": [[6.038, 6.185, 13.201], [1.947, 2.253, 10.482], [3.064, 6.343, 12.537], [9.895, 1.526, 6.148], [7.295, 2.084, 11.258], [2.95, 8.216, 5.426], [6.133, 7.226, 14.435], [3.954, 6.67, 8.851], [2.765, 6.92, 13.983], [4.782, 1.521, 14.368], [7.539, 0.433, 5.38], [5.524, 9.154, 5.351], [9.843, 6.459, 11.31], [8.316, 4.594, 7.792], [6.438, 9.462, 10.766], [4.426, 3.384, 8.674], [4.862, 1.799, 12.662], [6.98, 5.317, 8.456], [9.423, 1.909, 12.915], [0.412, 2.685, 6.691], [1.203, 8.597, 7.337], [1.874, 0.763, 8.316], [1.94, 2.366, 6.275], [7.525, 5.62, 9.95], [8.467, 5.476, 11.25], [10.326, 4.081, 6.126], [7.068, 9.426, 5.821], [8.041, 10.284, 8.421], [0.317, 2.795, 8.32], [5.671, 8.349, 9.878], [0.069, 0.829, 13.496], [9.375, 7.399, 7.372], [2.1, 6.208, 6.92], [9.219, 7.242, 5.754], [4.06, 9.236, 6.081], [2.875, 1.327, 7.126], [10.416, 0.787, 15.143], [3.12, 4.274, 8.346], [8.546, 5.795, 5.429], [8.942, 2.331, 11.409], [5.458, 0.268, 10.721], [1.636, 7.568, 6.148], [7.04, 9.002, 12.154], [5.764, 4.244, 8.321], [9.934, 1.588, 10.315], [5.695, 1.784, 11.197], [8.265, 1.59, 6.257], [5.125, 7.728, 8.504], [0.789, 6.884, 10.509], [4.782, 2.831, 10.269], [7.767, 9.965, 9.937], [0.289, 7.352, 5.221], [3.415, 0.221, 6.082], [7.559, 6.192, 12.415], [1.998, 7.201, 11.521], [9.588, 9.929, 8.085], [9.026, 3.973, 11.374], [0.666, 5.843, 16.154], [3.925, 0.36, 15.042], [7.849, 1.303, 7.835], [10.303, 8.498, 8.135], [2.657, 5.803, 8.395], [1.373, 5.859, 9.402], [7.112, 9.356, 7.453], [8.732, 4.411, 6.248], [4.313, 8.902, 7.632], [8.168, 8.371, 5.22], [0.904, 1.76, 9.406], [2.69, 4.801, 12.294], [0.153, 8.152, 9.69], [4.19, 2.051, 7.771], [7.878, 3.098, 5.755], [5.825, 7.142, 16.383], [2.5, 5.977, 18.092], [0.824, 3.259, 19.586], [9.271, 7.827, 14.593], [0.75, 4.295, 23.779], [4.222, 3.27, 19.862], [4.252, 4.296, 23.779], [0.752, 9.544, 23.78], [9.504, 1.886, 21.77], [4.195, 0.751, 19.954], [0.665, 3.138, 16.167], [7.752, 9.543, 23.779], [7.752, 9.973, 18.585], [4.211, 4.724, 18.412], [5.994, 7.456, 19.709], [4.253, 9.544, 23.779], [2.48, 7.213, 19.726], [6.003, 9.861, 21.96], [6.0, 1.888, 21.77], [9.503, 9.861, 21.959], [9.304, 8.667, 18.003], [6.316, 8.651, 17.902], [0.841, 4.433, 17.704], [2.501, 8.394, 23.35], [4.249, 7.104, 23.717], [0.934, 8.55, 19.506], [9.503, 3.144, 23.352], [10.297, 9.947, 12.756], [4.252, 5.729, 22.249], [7.754, 4.295, 23.78], [7.754, 7.102, 23.72], [4.254, 1.854, 23.727], [9.531, 7.269, 19.704], [2.502, 4.613, 21.961], [1.552, 1.578, 13.432], [4.618, 5.422, 16.268], [9.503, 4.608, 21.957], [6.002, 3.144, 23.353], [9.503, 8.393, 23.351], [4.133, 8.236, 16.633], [0.752, 7.102, 23.724], [4.254, 0.482, 22.254], [2.496, 7.14, 21.766], [7.737, 8.577, 20.038], [0.753, 1.853, 23.725], [6.23, 1.858, 14.988], [5.802, 3.795, 15.558], [0.595, 9.916, 18.108], [2.504, 1.891, 21.772], [5.905, 6.041, 18.299], [9.538, 2.19, 19.642], [2.502, 3.146, 23.354], [0.703, 0.732, 19.983], [4.147, 8.458, 19.498], [2.514, 2.022, 19.521], [6.004, 4.612, 21.962], [6.003, 7.137, 21.768], [5.954, 2.154, 19.565], [7.81, 6.042, 20.037], [7.677, 3.284, 19.666], [7.821, 0.778, 20.136], [7.754, 0.479, 22.252], [0.752, 5.731, 22.25], [2.706, 3.349, 17.822], [4.204, 5.968, 20.145], [7.752, 1.852, 23.722], [0.754, 0.481, 22.253], [0.752, 6.114, 20.218], [7.754, 5.728, 22.25], [9.506, 7.137, 21.768], [6.002, 8.394, 23.35], [2.503, 9.865, 21.962], [2.5, 7.042, 15.965], [9.394, 0.803, 17.948], [9.732, 7.256, 16.337], [9.451, 3.451, 17.975], [1.043, 8.578, 16.666], [7.79, 6.533, 16.709], [7.813, 4.819, 18.102], [3.876, 2.867, 14.79], [8.974, 8.361, 12.674], [2.31, 0.588, 17.774], [5.777, 3.494, 17.812], [6.328, 6.732, 7.895], [5.982, 4.683, 13.812], [2.828, 2.808, 12.223], [4.724, 6.488, 12.26], [4.388, 9.946, 17.922], [7.732, 3.886, 16.148], [9.699, 5.903, 18.224], [2.139, 1.663, 15.629], [6.176, 0.732, 18.107], [9.231, 2.308, 16.151]]}, "structure_after_r2SCAN": {"cell_angstrom": [10.5, 10.5, 29.0], "elements": "Si O Si O O O O O O Si O O O O Si Si O Si O Si O O O O Si O Si Si O O Si O O Si Si Si O O O Si O Si O O O Si Si Si Si O O O O O O O O O O O Si Si O O Si O O Si O O O O Hf O O O O O O O O O O O Hf Hf Hf O Hf O O O O O Hf Hf O O Hf O Hf O O O Hf O O O O Hf Hf O O Hf O O O O Hf Hf O O Hf Hf O O Hf O O Hf O O O Hf Hf O O O Hf O Hf O Hf O Lu O Zr O O O Zr O Lu O O O O Lu O Lu O O Lu O Lu", "tags": "111010101100101011100001100001100000100110101101111001101110001000011100111121222112111212221112212122221211222122212111211211122111122112212222111111111111111111111", "positions_angstrom": [[5.966, 6.297, 12.83], [1.988, 2.268, 10.436], [3.112, 6.43, 12.222], [9.895, 1.526, 6.148], [7.313, 2.049, 11.22], [2.95, 8.216, 5.426], [5.945, 7.335, 14.046], [3.954, 6.67, 8.851], [2.895, 6.988, 13.678], [4.848, 1.554, 14.235], [7.539, 0.433, 5.38], [5.524, 9.154, 5.351], [9.872, 6.424, 11.234], [8.316, 4.594, 7.792], [6.372, 9.522, 10.667], [4.426, 3.384, 8.674], [4.893, 1.613, 12.532], [6.968, 5.322, 8.413], [9.379, 1.987, 12.972], [0.412, 2.685, 6.691], [1.203, 8.597, 7.337], [1.874, 0.763, 8.316], [1.94, 2.366, 6.275], [7.541, 5.65, 9.879], [8.475, 5.512, 11.178], [10.326, 4.081, 6.126], [7.068, 9.426, 5.821], [8.041, 10.284, 8.421], [0.317, 2.795, 8.32], [5.698, 8.34, 9.821], [0.116, 0.894, 13.425], [9.375, 7.399, 7.372], [2.1, 6.208, 6.92], [9.219, 7.242, 5.754], [4.06, 9.236, 6.081], [2.875, 1.327, 7.126], [10.464, 0.828, 15.074], [3.12, 4.274, 8.346], [8.546, 5.795, 5.429], [8.938, 2.363, 11.417], [5.476, 0.35, 10.385], [1.636, 7.568, 6.148], [6.869, 9.212, 12.128], [5.764, 4.244, 8.321], [9.955, 1.627, 10.352], [5.716, 1.772, 11.095], [8.265, 1.59, 6.257], [5.121, 7.712, 8.47], [0.768, 6.89, 10.434], [4.784, 2.884, 10.274], [7.82, 9.887, 9.94], [0.289, 7.352, 5.221], [3.415, 0.221, 6.082], [7.549, 6.348, 12.23], [2.017, 7.332, 11.32], [9.588, 9.929, 8.085], [8.971, 3.999, 11.381], [0.389, 6.057, 15.602], [4.03, 0.513, 15.123], [7.849, 1.303, 7.835], [10.303, 8.498, 8.135], [2.657, 5.803, 8.395], [1.324, 5.863, 9.33], [7.112, 9.356, 7.453], [8.732, 4.411, 6.248], [4.313, 8.902, 7.632], [8.168, 8.371, 5.22], [0.918, 1.768, 9.402], [2.695, 4.899, 11.982], [0.079, 8.178, 9.695], [4.19, 2.051, 7.771], [7.878, 3.098, 5.755], [5.572, 7.359, 15.958], [2.231, 6.182, 17.593], [0.615, 3.556, 19.034], [8.987, 8.097, 14.151], [0.509, 4.623, 23.253], [3.965, 3.548, 19.343], [4.01, 4.624, 23.253], [0.51, 9.872, 23.254], [9.262, 2.214, 21.244], [3.964, 1.044, 19.46], [0.418, 3.389, 15.627], [7.51, 9.871, 23.253], [7.506, 10.256, 18.079], [3.977, 4.982, 17.915], [5.741, 7.767, 19.197], [4.011, 9.872, 23.254], [2.245, 7.524, 19.197], [5.761, 10.189, 21.434], [5.758, 2.216, 21.244], [9.261, 10.189, 21.433], [9.046, 8.939, 17.464], [6.081, 8.927, 17.378], [0.582, 4.68, 17.175], [2.259, 8.722, 22.824], [4.007, 7.432, 23.191], [0.724, 8.854, 18.844], [9.261, 3.472, 22.826], [10.329, 10.085, 12.578], [4.011, 6.057, 21.723], [7.512, 4.622, 23.254], [7.513, 7.43, 23.194], [4.012, 2.182, 23.201], [9.318, 7.58, 19.18], [2.26, 4.941, 21.435], [1.551, 1.692, 13.296], [4.448, 5.576, 15.813], [9.261, 4.936, 21.431], [5.761, 3.472, 22.827], [9.261, 8.721, 22.825], [3.855, 8.379, 16.252], [0.51, 7.43, 23.198], [4.012, 0.81, 21.728], [2.254, 7.468, 21.24], [7.494, 8.883, 19.531], [0.511, 2.181, 23.2], [6.296, 2.031, 14.747], [5.677, 4.02, 15.156], [0.319, 10.197, 17.399], [2.262, 2.219, 21.246], [5.652, 6.29, 17.846], [9.313, 2.454, 19.119], [2.26, 3.474, 22.828], [0.448, 1.044, 19.47], [3.92, 8.745, 19.003], [2.271, 2.258, 19.04], [5.762, 4.939, 21.436], [5.761, 7.465, 21.242], [5.728, 2.432, 19.064], [7.601, 6.351, 19.511], [7.461, 3.581, 19.191], [7.586, 1.082, 19.62], [7.512, 0.807, 21.726], [0.51, 6.059, 21.724], [2.5, 3.536, 17.223], [3.939, 6.253, 19.624], [7.51, 2.18, 23.196], [0.512, 0.809, 21.727], [0.517, 6.458, 19.71], [7.513, 6.056, 21.724], [9.264, 7.464, 21.242], [5.76, 8.722, 22.824], [2.262, 10.193, 21.437], [2.226, 7.25, 15.545], [9.114, 1.074, 17.433], [9.462, 7.47, 15.865], [9.21, 3.688, 17.443], [0.764, 8.767, 16.09], [7.546, 6.812, 16.322], [7.615, 5.093, 17.667], [3.887, 2.926, 14.417], [8.902, 8.59, 12.236], [2.086, 0.824, 17.324], [5.593, 3.746, 17.348], [6.308, 6.724, 7.827], [5.834, 4.76, 13.322], [2.941, 2.899, 12.12], [4.72, 6.605, 11.812], [4.169, 10.226, 17.342], [7.579, 4.236, 15.65], [9.514, 6.149, 17.743], [2.077, 2.058, 15.469], [5.939, 1.008, 17.628], [8.983, 2.534, 15.592]]}, "run_times": ["melt and quench of 2 cells with the learned potential PET-MAD, 64 runs (165 atoms): 2,137 to 4,841 s each on 4 vCPUs (AMD EPYC, Intel Xeon).", "r²SCAN relaxation, 127 runs (165 atoms): 140 to 736 s each on 16 vCPUs (AMD EPYC, Intel Xeon).", "HSE06 single point, 4 runs (165 atoms): 404 to 910 s each on 16 vCPUs (AMD EPYC, Intel Xeon)."]}